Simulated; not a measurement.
{"formula": "CsLaP4O12", "space_group": "P2_1", "property": "relaxed structure and ground state", "method": {"name": "optB88-vdW", "program": "VASP 6.6.1", "in_general": "The crystal is relaxed with density functional theory in VASP, a plane-wave PAW code, using optB88-vdW, a nonlocal van der Waals functional, with spin. DFT starts from a learned potential's guess (PET-MAD or PET-OMat) where that lies near the starting structure, and from the starting structure too where the guess goes far. A few collinear magnetic orders are tried wherever a moment survives, and the relaxation keeps the starting symmetry unless such an order lowers it. All this is at 0 K, for perfectly ordered crystals, without zero-point energy, spin–orbit coupling or a Hubbard U. VASP gives the energies, forces and stresses, and our own optimiser moves the atoms and the cell, with the stress corrected for the finite cutoff."}, "structure": {"cell": {"a": 7.255, "b": 9.332, "c": 8.849, "beta": 99.37}, "sites": [["Cs", "2a", 0.1725, 0.0005, 0.1756], ["La", "2a", 0.2972, 0.8381, 0.695], ["P", "2a", 0.1451, 0.4654, 0.5454], ["P", "2a", 0.1925, 0.4099, 0.2262], ["P", "2a", 0.4171, 0.6086, 0.0668], ["P", "2a", 0.4375, 0.2335, 0.6305], ["O", "2a", 0.0089, 0.8678, 0.8189], ["O", "2a", 0.0345, 0.8835, 0.4867], ["O", "2a", 0.1469, 0.6038, 0.63], ["O", "2a", 0.2257, 0.4958, 0.3882], ["O", "2a", 0.2262, 0.5377, 0.1101], ["O", "2a", 0.2983, 0.3652, 0.6483], ["O", "2a", 0.3424, 0.2984, 0.2323], ["O", "2a", 0.3367, 0.0945, 0.5944], ["O", "2a", 0.3595, 0.6776, 0.9153], ["O", "2a", 0.4223, 0.7843, 0.4644], ["O", "2a", 0.4247, 0.0031, 0.9117], ["O", "2a", 0.4559, 0.7358, 0.1923]], "relaxed_in": "optB88-vdW", "starting_structure": "a measured one from the Crystallography Open Database", "before_relaxation": {"space_group": "P2_1", "cell": {"a": 7.218, "b": 9.254, "c": 8.864, "beta": 99.38}, "sites": [["Cs", "2a", 0.174, 0, 0.1749], ["La", "2a", 0.2978, 0.8346, 0.6973], ["P", "2a", 0.1474, 0.459, 0.544], ["P", "2a", 0.1946, 0.411, 0.2282], ["P", "2a", 0.4168, 0.6121, 0.0731], ["P", "2a", 0.4393, 0.2267, 0.6251], ["O", "2a", 0.005, 0.8675, 0.8175], ["O", "2a", 0.0374, 0.8892, 0.489], ["O", "2a", 0.1624, 0.5924, 0.6349], ["O", "2a", 0.2231, 0.4913, 0.3886], ["O", "2a", 0.2305, 0.54, 0.117], ["O", "2a", 0.2875, 0.3465, 0.6333], ["O", "2a", 0.3433, 0.3007, 0.2329], ["O", "2a", 0.3521, 0.0841, 0.5941], ["O", "2a", 0.3567, 0.6851, 0.9257], ["O", "2a", 0.423, 0.7828, 0.4651], ["O", "2a", 0.4263, 0.0062, 0.9106], ["O", "2a", 0.4607, 0.7361, 0.1993]]}}, "values": {"volume_Å3_per_atom": 16.42, "density_g_per_cm3": 3.3, "formation_energy_eV_per_atom": -2.596, "band_gap_eV": 5.22, "least_direct_gap_eV": 5.23, "magnetic_order": "none"}, "measured": ["Measured at an unlisted temperature: a = 7.218 Å, b = 9.254 Å, c = 8.864 Å and β = 99.38° (Sun et al., Acta Crystallographica E, 2004; COD 2203259). The relaxed volume is 1.2% larger. In the measured cell, the relaxed fractional coordinates put every atom within 0.21 Å of its measured place."], "notes_on_the_results": {"notes": ["Relaxed CsLaP₄O₁₂: space group P2_1, 36 atoms in the primitive cell, 16.42 Å³ per atom, 3.30 g/cm³", "Neighbours: Cs has 10 O at 3.05 to 3.81 Å [1 more O at 3.98 Å]. La has 8 O at 2.42 to 2.62 Å. P1, P2, P3 and P4 have 4 O at 1.48 to 1.64 Å. O1 has 1 P at 1.50 Å, 1 La at 2.53 Å and 2 Cs at 3.42 and 3.67 Å. O2, O3, O7 and O11 have 1 P at 1.49 to 1.50 Å, 1 La at 2.46 to 2.62 Å and 1 Cs at 3.05 to 3.27 Å. O4 and O6 have 2 P at 1.61 to 1.63 Å (130 to 140° apart). O5 and O12 have 2 P at 1.62 to 1.64 Å (131 to 132° apart) and 1 Cs at 3.20 to 3.54 Å. O8 and O10 have 1 P at 1.50 Å, 1 La at 2.42 to 2.59 Å and 1 Cs at 3.52 to 3.81 Å. O9 has 1 P at 1.48 Å and 1 La at 2.44 Å. The shortest Cs–P distance is 3.65 Å.", "Formation energy: −2.596 eV per atom, from bcc Cs (space group Im-3m), double hcp La (space group P6_3/mmc), black P (space group Cmce; measured enthalpies usually start from red P or else from white P, which lies higher) and O₂ molecules.", "Magnetism: no moments survive from a start with parallel spins.", "Band gap (optB88-vdW): 5.22 eV, indirect, from the zone-boundary point k = (0.5, 0, −0.5) to Γ. The least direct gap is 5.23 eV, at Γ. Here k is in the reciprocal axes of the conventional cell."]}, "run_times": {"this_calculation": ["The learned potential PET-MAD, first guess at the structure, which DFT may not use (36 atoms): 20 s on 4 vCPUs (AMD EPYC).", "VASP, optB88-vdW single point, 2 runs (36 atoms): 3.0 min (12 k-points, spin-polarised, light settings) and 6.8 min (40 k-points) on 32 vCPUs (Intel Xeon).", "The learned potential PET-OMat, finite-difference Hessian to precondition DFT's relaxation (36 atoms): 21 s on 4 vCPUs (Intel Xeon).", "VASP, optB88-vdW relaxation (36 atoms, 12 k-points, 4 steps): 17 min on 32 vCPUs (Intel Xeon).", "VASP, optB88-vdW single point with band energies (36 atoms, 16 k-points, bands at 90 k-points): 17 min on 32 vCPUs (AMD EPYC).", "Together these used 24 vCPU-hours."]}}